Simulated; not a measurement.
{"formula": "Sr2Pt6BP", "space_group": "R-3m", "property": "optical response and colour of a metal", "method": {"name": "r²SCAN", "program": "dft", "known_error": "In our tests on 21 metals, its reflectance near 633 nm missed the measured one by 4 percentage points in the median, but by 19 to 28 in copper, TiN and AuAl₂, and in an earlier test by 38 in VN."}, "notes": ["The spectrum is that of independent particles, without local fields or spin–orbit coupling. The free electrons' damping isn't calculated, but taken as 0.1 eV. The transitions between bands are smeared by 0.1 eV, and their lifetimes, which would smooth peaks and dips, are left out.", "A reflectance is a flat surface's at normal incidence, and the colour is that of its mirror reflection in daylight. They and ε are means over polarisations. The film is free-standing and has that mean ε, and the sunlight is AM1.5G. The sphere is far smaller than the wavelength, and a value for a range is a mean over photon energy.", "The lowest plasmon is taken as the first energy at which ε₁ rises through zero with an ε₂ under 2, or under 5 if that zero is sharp. The strongest peak of energy loss can lie far higher. Over 8 eV ε₁ often grazes zero, so the plasmon can be many eV wide, and another zero could have counted. Its energy hasn't been tested against measurement."], "structure": {"cell": {"a": 5.954, "c": 17.487}, "sites": [["Sr", "6c", 0, 0, 0.2174], ["Pt", "18h", 0.1532, 0.8468, 0.6057], ["B", "3a", 0, 0, 0], ["P", "3b", 0, 0, 0.5]], "relaxed_in": "r²SCAN", "starting_structure": "a calculated one from the Alexandria database"}, "values": {"unscreened_plasma_energy_of_free_electrons_eV": 3.24, "polarisation_of_plasmon_and_onset": "none, as they are those of the mean ε", "lowest_plasmon_eV": 12.39, "interband_onset_eV": null, "reflectance_percent": {"450 nm": 51, "550 nm": 52, "633 nm": 57, "650 nm": 57}, "permittivity_at_633_nm": {"ε1": -3.2, "ε2": 18}, "interband_ε2": {"0.5 eV": 63, "0.75 eV": 59, "1 eV": 39, "1.25 eV": 26, "1.5 eV": 24, "2 eV": 17, "3 eV": 8.9, "5 eV": 5.2}, "plasmonic_quality_−ε1/ε2_at_633_nm": 0.18, "colour_CIELAB": {"L*": 78, "a*": 2, "b*": 2, "C*": 3}, "sunlight_absorbed_by_an_opaque_piece_percent": 41, "daylight_through_a_10_nm_film_percent": 28, "width_of_hyperbolic_range_eV": 0.0, "absorption_of_a_small_sphere_in_water_um2_per_um3": {"400 to 700 nm": 21, "700 to 1350 nm": 5.4}, "mean_interband_ε2_from_800_to_2500_nm": 41}, "ground_state": {"method": "r²SCAN", "program": "dft", "energy_above_hull_meV_per_atom": 59, "magnetic_order": "none"}, "notes_on_the_results": {"notes": ["The free electrons' plasma energy is 3.24 eV (3.3 across c and 3.2 along c). The mean ε₁ first rises through zero at 0.60 eV, but with an ε₂ of 66 that is too damped to count as a plasmon. The lowest zero that is sharp, or has little loss, is the plasmon at 12.39 eV.", "The mean ε₂ of the transitions between bands is already over 1 at 0.3 eV, the lowest energy that is looked at, so no onset is given. A clear window, in which it stays under 1 just above the plasmon, is looked for only where the plasmon lies under 5 eV.", "At 633 nm, by axis, ε is −5.6 + 16i across c and 1.4 + 22i along c. Depending on the polarisation, it reflects 58% across c and 54% along c, a contrast of 4 points.", "The absorption of a small sphere of it in water has no strong, clear peak between 0.5 and 5 eV, but rises to 65 μm² per μm³ by 5 eV. The sphere's plasmon needs ε₁ near −3.5 and a small ε₂.", "From 2.97 eV to 4.04 eV, ε₁ is negative for one polarisation and positive for another, and that is the widest of several such stretches. But to count as hyperbolic it has to be larger in size than ε₂ in both, and no such range is 0.05 eV wide. Within that stretch it comes nearest at 3.28 eV, where ε is −1.4 + 7.5i across c and 1.0 + 10i along c."]}, "run_times": {"this_property": ["r²SCAN single point with independent-particle optics (10 atoms, 432 k-points, 162 bands, k·p interpolation between the k-points): 2.1 min on 4 vCPUs (AMD EPYC)."]}}